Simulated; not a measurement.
{"formula": "Ni5SbSe2", "space_group": "I4/mmm", "property": "orbital make-up of the electronic states", "method": {"name": "r²SCAN+rVV10, with Löwdin's projections of the states", "program": "our DFT code", "known_error": "In our tests on 61 crystals, our DFT code and VASP agreed within 0.05 eV on a centre and 1 point on a share nine times in ten, but another choice of orbitals often changes a share by 10 to 60% of itself, and typically moves a centre by 0.1 eV, or by 0.3 for an early metal's d and 0.7 for a metal's p."}, "notes": ["Our DFT code projects the states on free atoms' orbitals, made orthogonal by Löwdin's method, and our own script averages over energy, so counts and shares are approximate.", "A shell's centre is the mean energy of the middle 80% of its filled states, over all its element's atoms, and its marks are the means around their 10% and 90% points. Its count includes its share of the bonds, so a formally empty shell has one too.", "Energies are from the Fermi level, and states are counted down to −12 eV, or −17 for Sb 5s, Sb 5p and Se 4p. A shell may have gaps between its marks, so its centre is a mean and needn't be a level. Weight in a distant band can pull a mark far out, and the centre too.", "Densities of states are of both spins, and are converged to about 5%, except beside narrow peaks and in dips. Those at the Fermi level are averaged over about 0.1 eV, so beside a steep edge they take in its tail.", "The rest of the states lies in shells that aren't named, such as most elements' outer s, or in no orbital, as between the atoms. Most metals' empty p shells aren't projected on, so their neighbours' counts and shares take in part of that weight.", "These states are calculated without spin–orbit coupling, which would split Sb 5p and Se 4p."], "structure": {"cell": {"a": 3.705, "c": 17.75}, "sites": [["Ni", "2a", 0, 0, 0], ["Ni", "8g", 0, 0.5, 0.1013], ["Sb", "2b", 0, 0, 0.5], ["Se", "4e", 0, 0, 0.1799]], "relaxed_in": "r²SCAN+rVV10", "starting_structure": "a calculated one from the Alexandria database"}, "values": {"filled_shells": {"Ni 3d": {"electrons_per_atom": 8.9, "centre_eV": -2.18, "lower_mark_eV": -4.2, "upper_mark_eV": -0.9}, "Sb 5s": {"electrons_per_atom": 1.6, "centre_eV": -11.37, "lower_mark_eV": -12.6, "upper_mark_eV": -5.1}, "Sb 5p": {"electrons_per_atom": 3.6, "centre_eV": -5.62, "lower_mark_eV": -7.5, "upper_mark_eV": -2.8}, "Se 4p": {"electrons_per_atom": 4.5, "centre_eV": -4.21, "lower_mark_eV": -6.1, "upper_mark_eV": -1.2}}, "states_at_the_fermi_level_per_eV_per_atom": 0.66, "mean_states_per_eV_per_atom_in_ranges_from_the_fermi_level": {"−1.5 to 0 eV": 1.17, "−0.3 to 0 eV": 0.75, "0 to 0.3 eV": 0.64, "0 to 1.5 eV": 0.5}, "shares_at_the_fermi_level_percent": {"Ni 3d": 70, "Se 4p": 19, "Sb 5p": 6, "Sb 5s": 1, "the rest": 4}, "states_at_the_fermi_level_per_eV_per_atom_of_its_element": {"Ni 3d": 0.74, "Sb 5s": 0.028, "Sb 5p": 0.32, "Se 4p": 0.5}}, "ground_state": {"method": "r²SCAN+rVV10", "program": "our DFT code", "energy_above_hull_meV_per_atom": 0, "magnetic_order": "none"}, "notes_on_the_results": {"notes": ["Within 1.5 eV of the Fermi level the density of states, per eV and atom and averaged over about 0.1 eV, is highest (3.43) at −1.45 eV. It stays above half of that from −2.03 to −1.23 eV, which reaches beyond those 1.5 eV. Within 1.5 eV of the Fermi level it is lowest (0.13) at +1.40 eV."]}, "run_times": {"this_property": ["Our DFT code, r²SCAN+rVV10 single point with density of states (8 atoms, 10×10×10 k-mesh, 18×18×18 k-mesh for the density of states): 32 s on 16 vCPUs (AMD EPYC)."]}}